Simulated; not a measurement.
{"material": "amorphous BTmO₃ on GaN", "family": "amorphous insulators on GaN and silicon carbide", "design": {"channel": "GaN", "host": "B", "guest": "Tm", "share": 0.5, "nitrogen": 0}, "what": "one cell of amorphous BTmO₃", "formula": "Tm22B22O66", "method": "Quenched from the melt with the learned potential PET-MAD, which also gave the vibrations, and relaxed with its cell in r²SCAN (our DFT code). The gap with vibrations is from one snapshot, so its difference from the gap at rest is noisy. A gap is at Γ. It passes over one filled level for every 20 anions, and up to as many empty ones that are spread over fewer than ten atoms. The optical permittivity is from r²SCAN in VASP.", "check_against_measurements": {"summary": "Barriers for holes were compared with 18 photoemission values from three groups, mostly of simple oxides on GaN. A change of insulator within one group's values was 0.63 eV off, against 1.03 eV for predicting no change, but among the metal oxides alone it was hardly better than predicting no change. Barriers for electrons failed the same check (1.6 eV off, no better than no change), and oxynitrides, the interface's own dipole and the other properties are unchecked.", "properties": {"barrier for holes": {"bar": "missed, with an error in a change of 0.63 eV, where 0.5 was allowed and predicting no change gives 1.03", "least_change_taken_as_resolved": "0.65 eV"}}, "failed": {"barrier for electrons": "an error in a change of 1.63 eV, against a bar of 0.50 and 1.60 for predicting no change"}}, "known_limit": "Against 12 measured cases on GaN and SiC, ten of this method's conduction edges were within about 0.8 eV, as often high as low. MgO's was about 3 eV too low, and that of an oxide of Al and Ti 1.5 eV too high. So a change in the barrier for electrons between insulators was no better than predicting none. Where our DFT code holds a lanthanide's 4f shell in the core, it uses pslibrary's PAW files with an added f projector. That projector was set by agreement with VASP, so a repeat in VASP isn't wholly independent.", "caveats": ["The learned potential treated Tm as Lu. DFT has Tm with its 4f shell in the core, so the edges leave out any 4f levels.", "By our own rule, a cell is partly crystallised if its cations' strongest Bragg peak is over half a perfect crystal's. Glassy ones have 0.15 to 0.4 of it, and some lie between.", "The hybrid's gaps of these glasses can miss those of real films by about 2 eV either way. Silica's is 9.9 eV against a measured 8.9 (Afanas'ev and Stesmans, 2000), and MgO's barriers on GaN are 2.3 eV for holes and 0.1 for electrons, against a measured 1.2 and 2.8 (Supardan and colleagues, 2019)."], "quench_ps": 13.8, "partly_crystallised": false, "density_g_cm3": 6.072, "optical_permittivity_zz": 3.025, "gap_ev": {"r2scan": 4.969, "hse06": 6.062, "dielectric_dependent_pbe0": 7.578, "dielectric_dependent_pbe0_with_vibrations": 7.318}, "cations": {"B": {"anions_around": 3.045, "median_bond_angstrom": 1.381}, "Tm": {"anions_around": 7.0, "median_bond_angstrom": 2.273}}, "largest_force_left_ev_angstrom": 0.055, "structure_from_learned_potential": {"lattice_angstrom": [[11.111, 0.0, 0.0], [0.0, 11.111, 0.0], [0.0, 0.0, 11.111]], "sites_fractional": [["O", 0.3054, 0.0896, 0.2314], ["O", 0.9156, 0.4031, 0.6188], ["O", 0.7536, 0.52, 0.9226], ["Tm", 0.4707, 0.6221, 0.332], ["O", 0.9223, 0.14, 0.3253], ["B", 0.9576, 0.2581, 0.319], ["O", 0.1621, 0.108, 0.3898], ["O", 0.2978, 0.5516, 0.6616], ["O", 0.6641, 0.5813, 0.2716], ["Tm", 0.1343, 0.5556, 0.8531], ["O", 0.8196, 0.9075, 0.1258], ["B", 0.5903, 0.0515, 0.1097], ["O", 0.5459, 0.806, 0.3111], ["O", 0.1834, 0.2321, 0.9937], ["B", 0.3855, 0.9423, 0.9597], ["O", 0.8906, 0.6994, 0.2916], ["B", 0.0028, 0.7445, 0.2518], ["Tm", 0.8961, 0.3782, 0.9739], ["B", 0.8069, 0.9279, 0.5077], ["B", 0.189, 0.0664, 0.2766], ["B", 0.1953, 0.548, 0.5924], ["O", 0.7784, 0.7221, 0.8402], ["O", 0.8651, 0.1743, 0.0154], ["B", 0.5294, 0.8552, 0.7798], ["O", 0.866, 0.4927, 0.1272], ["O", 0.5417, 0.1366, 0.187], ["O", 0.6686, 0.0941, 0.0204], ["O", 0.5667, 0.933, 0.1085], ["O", 0.6966, 0.6925, 0.0363], ["O", 0.4846, 0.3619, 0.058], ["O", 0.4814, 0.2778, 0.327], ["B", 0.8165, 0.3284, 0.6158], ["O", 0.8273, 0.8596, 0.4067], ["O", 0.3618, 0.2772, 0.5076], ["O", 0.7981, 0.4822, 0.4076], ["O", 0.115, 0.0001, 0.2064], ["Tm", 0.7667, 0.0642, 0.6991], ["Tm", 0.7187, 0.7764, 0.2285], ["Tm", 0.9327, 0.7789, 0.7064], ["O", 0.0565, 0.7393, 0.146], ["Tm", 0.0148, 0.1424, 0.5192], ["O", 0.2995, 0.7125, 0.2685], ["O", 0.4643, 0.553, 0.1439], ["O", 0.9547, 0.1159, 0.7904], ["O", 0.3323, 0.9169, 0.4138], ["Tm", 0.7219, 0.8779, 0.9611], ["O", 0.1795, 0.9373, 0.8048], ["B", 0.0241, 0.383, 0.6926], ["Tm", 0.6537, 0.4854, 0.0943], ["O", 0.1009, 0.2824, 0.6624], ["O", 0.4084, 0.7067, 0.5012], ["O", 0.2236, 0.6516, 0.9876], ["O", 0.7089, 0.3808, 0.6484], ["Tm", 0.388, 0.8937, 0.2285], ["B", 0.7452, 0.1967, 0.0231], ["O", 0.0354, 0.7182, 0.8455], ["Tm", 0.5156, 0.8741, 0.5016], ["B", 0.1592, 0.9271, 0.6833], ["B", 0.4149, 0.4436, 0.1174], ["O", 0.8601, 0.9382, 0.8348], ["O", 0.6198, 0.2063, 0.7344], ["O", 0.5058, 0.0704, 0.3934], ["Tm", 0.9437, 0.0492, 0.1496], ["Tm", 0.3224, 0.086, 0.5096], ["O", 0.302, 0.4089, 0.1551], ["Tm", 0.502, 0.5866, 0.6152], ["O", 0.1559, 0.038, 0.6222], ["O", 0.6356, 0.6129, 0.4771], ["O", 0.3195, 0.1761, 0.7397], ["Tm", 0.3142, 0.3522, 0.6868], ["B", 0.9193, 0.764, 0.4138], ["O", 0.9016, 0.9635, 0.5813], ["O", 0.9231, 0.6985, 0.5213], ["B", 0.7487, 0.6416, 0.927], ["O", 0.5064, 0.3931, 0.7042], ["O", 0.0365, 0.5082, 0.2644], ["O", 0.8315, 0.2103, 0.5896], ["B", 0.4313, 0.3394, 0.4271], ["B", 0.6091, 0.3252, 0.697], ["Tm", 0.1486, 0.1362, 0.8145], ["B", 0.9468, 0.0218, 0.8697], ["B", 0.5099, 0.1562, 0.3119], ["B", 0.7044, 0.5546, 0.3914], ["O", 0.4338, 0.8765, 0.862], ["O", 0.7109, 0.3111, 0.0238], ["O", 0.0056, 0.3118, 0.4174], ["Tm", 0.2247, 0.7664, 0.4529], ["B", 0.9486, 0.4469, 0.2046], ["O", 0.3159, 0.8873, 0.0419], ["O", 0.1788, 0.5757, 0.4762], ["Tm", 0.3538, 0.2169, 0.096], ["O", 0.6954, 0.9561, 0.5462], ["O", 0.0967, 0.4339, 0.0166], ["O", 0.945, 0.3189, 0.2105], ["O", 0.4507, 0.4585, 0.4416], ["B", 0.1772, 0.3533, 0.9647], ["Tm", 0.9782, 0.5071, 0.4578], ["O", 0.2484, 0.392, 0.8702], ["O", 0.0435, 0.7956, 0.3611], ["O", 0.4021, 0.0666, 0.9639], ["Tm", 0.4755, 0.088, 0.783], ["O", 0.9976, 0.4005, 0.8149], ["O", 0.13, 0.8227, 0.6259], ["Tm", 0.1366, 0.8236, 0.9777], ["Tm", 0.1949, 0.5805, 0.1585], ["O", 0.0929, 0.5067, 0.6538], ["O", 0.6214, 0.9428, 0.7964], ["O", 0.5366, 0.7624, 0.704], ["O", 0.0227, 0.0026, 0.9639], ["O", 0.4382, 0.9901, 0.6295]]}, "structure_after_r2scan": {"lattice_angstrom": [[11.231, 0.035, 0.057], [0.035, 11.093, -0.231], [0.057, -0.231, 11.004]], "sites_fractional": [["O", 0.3075, 0.0837, 0.2315], ["O", 0.9094, 0.4008, 0.6329], ["O", 0.7644, 0.5023, 0.9227], ["Tm", 0.4706, 0.618, 0.3301], ["O", 0.9239, 0.1454, 0.311], ["B", 0.9556, 0.2647, 0.3137], ["O", 0.1584, 0.0959, 0.3849], ["O", 0.2669, 0.554, 0.6842], ["O", 0.666, 0.579, 0.2735], ["Tm", 0.1332, 0.5587, 0.8569], ["O", 0.8244, 0.8952, 0.1162], ["B", 0.597, 0.0439, 0.1099], ["O", 0.5461, 0.7999, 0.3128], ["O", 0.189, 0.234, 0.0], ["B", 0.393, 0.9437, 0.9599], ["O", 0.8928, 0.7045, 0.2811], ["B", 0.0041, 0.7497, 0.2489], ["Tm", 0.9043, 0.3691, 0.9944], ["B", 0.801, 0.9334, 0.4998], ["B", 0.191, 0.0583, 0.269], ["B", 0.1702, 0.5741, 0.6101], ["O", 0.7909, 0.7014, 0.8364], ["O", 0.8719, 0.1695, 0.0211], ["B", 0.5339, 0.8608, 0.7783], ["O", 0.8717, 0.5061, 0.1329], ["O", 0.5402, 0.1298, 0.1852], ["O", 0.6805, 0.0863, 0.0274], ["O", 0.5771, 0.9244, 0.1074], ["O", 0.6989, 0.6818, 0.0295], ["O", 0.4866, 0.3583, 0.0467], ["O", 0.4698, 0.2754, 0.3195], ["B", 0.8086, 0.329, 0.6158], ["O", 0.8171, 0.8609, 0.3966], ["O", 0.3489, 0.2792, 0.4994], ["O", 0.7997, 0.487, 0.4124], ["O", 0.1222, 0.9931, 0.1894], ["Tm", 0.7685, 0.0647, 0.6988], ["Tm", 0.719, 0.7745, 0.2235], ["Tm", 0.9499, 0.7541, 0.7073], ["O", 0.0641, 0.7407, 0.1451], ["Tm", 0.0103, 0.1378, 0.5087], ["O", 0.3028, 0.7099, 0.2692], ["O", 0.4726, 0.5535, 0.1364], ["O", 0.9551, 0.1115, 0.7874], ["O", 0.3347, 0.9126, 0.4176], ["Tm", 0.7308, 0.8649, 0.9513], ["O", 0.1935, 0.9466, 0.8036], ["B", 0.0033, 0.355, 0.7048], ["Tm", 0.6566, 0.4841, 0.0929], ["O", 0.094, 0.2839, 0.656], ["O", 0.4023, 0.7016, 0.5051], ["O", 0.2295, 0.6526, 0.9899], ["O", 0.6999, 0.3832, 0.6406], ["Tm", 0.3962, 0.8918, 0.2308], ["B", 0.7531, 0.19, 0.0375], ["O", 0.0431, 0.7287, 0.8634], ["Tm", 0.5158, 0.8674, 0.5062], ["B", 0.1611, 0.931, 0.6842], ["B", 0.4205, 0.445, 0.1082], ["O", 0.8643, 0.9299, 0.8222], ["O", 0.6184, 0.2126, 0.7359], ["O", 0.5019, 0.0721, 0.3928], ["Tm", 0.946, 0.0361, 0.1425], ["Tm", 0.3196, 0.0852, 0.5117], ["O", 0.3099, 0.4148, 0.1534], ["Tm", 0.4998, 0.5871, 0.6145], ["O", 0.152, 0.0386, 0.6208], ["O", 0.6309, 0.6128, 0.4804], ["O", 0.3177, 0.1809, 0.7302], ["Tm", 0.3107, 0.3587, 0.6824], ["B", 0.9133, 0.7684, 0.4044], ["O", 0.8971, 0.9793, 0.5614], ["O", 0.9157, 0.7045, 0.5099], ["B", 0.7575, 0.6247, 0.9235], ["O", 0.5001, 0.3949, 0.7021], ["O", 0.0378, 0.5177, 0.276], ["O", 0.8266, 0.2111, 0.5888], ["B", 0.4209, 0.3397, 0.4227], ["B", 0.6042, 0.3279, 0.6944], ["Tm", 0.1493, 0.1406, 0.8138], ["B", 0.9489, 0.0143, 0.8603], ["B", 0.5053, 0.1537, 0.3097], ["B", 0.705, 0.5557, 0.3939], ["O", 0.4377, 0.8765, 0.8586], ["O", 0.7183, 0.3042, 0.0538], ["O", 0.0001, 0.3139, 0.4181], ["Tm", 0.2219, 0.7656, 0.4492], ["B", 0.9491, 0.4612, 0.2132], ["O", 0.3292, 0.8871, 0.0435], ["O", 0.173, 0.5788, 0.4875], ["Tm", 0.3584, 0.2181, 0.1051], ["O", 0.6916, 0.9557, 0.5484], ["O", 0.1005, 0.4366, 0.024], ["O", 0.9437, 0.3318, 0.2102], ["O", 0.4462, 0.4575, 0.4436], ["B", 0.1803, 0.3537, 0.9696], ["Tm", 0.9771, 0.5105, 0.4712], ["O", 0.2435, 0.3878, 0.8693], ["O", 0.0383, 0.8068, 0.3597], ["O", 0.4074, 0.0683, 0.9665], ["Tm", 0.4733, 0.096, 0.7834], ["O", 0.998, 0.3839, 0.8244], ["O", 0.1282, 0.8243, 0.6283], ["Tm", 0.1475, 0.8311, 0.9874], ["Tm", 0.1939, 0.581, 0.158], ["O", 0.0579, 0.5758, 0.6647], ["O", 0.6235, 0.9482, 0.7992], ["O", 0.5432, 0.7671, 0.6973], ["O", 0.0229, 0.998, 0.9556], ["O", 0.4391, 0.9936, 0.6292]]}, "run_times": ["r²SCAN and HSE06 on the channel's crystal in our DFT code (4 atoms): 11 s on 16 vCPUs (Intel Xeon).", "melt, quench and vibrations of the glass with PET-MAD, 6 runs (110 atoms): 1,447 to 2,064 s each on 4 vCPUs (AMD EPYC, Intel Xeon).", "r²SCAN relaxation of the glass in our DFT code, 6 runs (110 atoms): 179 to 534 s each on 16 vCPUs (AMD EPYC).", "levels of the glass in our DFT code, once with HSE06 and twice with dielectric-dependent PBE0, 6 runs (110 atoms): 210 to 608 s each on 16 vCPUs (AMD EPYC, Intel Xeon).", "melt and quench of the insulator on the channel with PET-MAD, 10 runs (297 atoms): 772 to 1,518 s each on 16 vCPUs (AMD EPYC, Intel Xeon).", "r²SCAN relaxation of the stack in our DFT code, 10 runs (387 atoms): 386 to 984 s each on 16 vCPUs (AMD EPYC, Intel Xeon)."]}